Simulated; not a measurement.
{"formula": "Pb3SnTe4", "space_group": "Pmn2_1", "property": "Raman spectrum", "method": {"name": "harmonic modes at Γ, from force constants by displacements in r²SCAN+rVV10, and Born charges and Raman tensors by perturbation theory in r²SCAN, with Placzek's formula for a powder's areas at 532 nm and 300 K, off resonance", "program": "The DFT code, with our own scripts for the modes, their symmetries and their areas", "known_error": "In our tests on 40 insulators, half of 110 measured Raman lines were met within 1.4%, and nine in ten within 7%; the line of largest area was the one that is measured strongest in 8 of 10 crystals (whose spectra we took from memory), and no efficiency was set against a measured one."}, "notes": ["Strongest means of largest area. Widths aren't calculated, and a narrow line may stand taller.", "A mode whose frequency is imaginary or zero has no Raman strength.", "Only a few kinds of bond are examined in naming a mode's motion, so it may also stretch others.", "A negative frequency is an imaginary one.", "The vibrations are calculated without spin–orbit coupling, which can shift them with such heavy atoms.", "Stability away from Γ wasn't calculated.", "The remaining notes are on the crystal's structure and ground state.", "The ground state's two gaps alone don't show whether spin–orbit coupling has inverted the bands.", "Without spin–orbit coupling, the gap in r²SCAN+rVV10 of a compound of Pb, Bi or Po can be far wider than the real one, as it is in PbTe and Bi₂Te₃.", "With spin–orbit coupling a gap in r²SCAN+rVV10 is usually too narrow, unless the bands are inverted, so it needn't be nearer the real one than the gap without."], "caution": "Some of these results are doubtful; see the notes after them.", "structure": {"cell": {"a": 8.939, "b": 10.896, "c": 6.515}, "sites": [["Pb", "2a", 0, 0.1804, 0], ["Pb", "4b", 0.2262, 0.6602, 0.0023], ["Sn", "2a", 0, 0.8448, 0.514], ["Te", "2a", 0, 0.1789, 0.4941], ["Te", "2a", 0, 0.8781, 0.9784], ["Te", "4b", 0.2256, 0.6465, 0.493]], "relaxed_in": "r²SCAN+rVV10", "starting_structure": "a calculated one from the Alexandria database"}, "values": {"lines_allowed_by_symmetry": 45, "strongest_line_cm-1": 75, "strongest_line_percent_of_area": 20, "strongest_line_efficiency_1e-9_per_cm_per_sr": 79000, "total_efficiency_1e-9_per_cm_per_sr": 390000, "lines": [{"frequency_cm-1": -18, "symmetry": "A2", "area_percent_of_strongest": null, "kinetic_energy_and_motion": "Te 48%, Pb 45%"}, {"frequency_cm-1": -16, "symmetry": "B1", "area_percent_of_strongest": null, "kinetic_energy_and_motion": "Te 61%, Pb 31%"}, {"frequency_cm-1": 13, "symmetry": "B1", "area_percent_of_strongest": null, "kinetic_energy_and_motion": "Te 44%, Pb 42%"}, {"frequency_cm-1": 18, "symmetry": "B2", "area_percent_of_strongest": null, "kinetic_energy_and_motion": "Pb 61%, Te 33%"}, {"frequency_cm-1": 18, "symmetry": "A2", "area_percent_of_strongest": null, "kinetic_energy_and_motion": "Pb 56%, Te 43%"}, {"frequency_cm-1": 27, "symmetry": "A1", "area_percent_of_strongest": null, "kinetic_energy_and_motion": "Te 49%, Pb 46%"}, {"frequency_cm-1": 30, "symmetry": "A2", "area_percent_of_strongest": null, "kinetic_energy_and_motion": "Pb 69%, Te 27%"}, {"frequency_cm-1": 31, "symmetry": "A1", "area_percent_of_strongest": null, "kinetic_energy_and_motion": "Pb 66%, Te 33%"}, {"frequency_cm-1": 32, "symmetry": "A1", "area_percent_of_strongest": null, "kinetic_energy_and_motion": "Pb 67%, Te 25%"}, {"frequency_cm-1": 32, "symmetry": "B2", "area_percent_of_strongest": null, "kinetic_energy_and_motion": "Pb 70%, Te 21%"}, {"frequency_cm-1": 32, "symmetry": "B1", "area_percent_of_strongest": null, "kinetic_energy_and_motion": "Pb 83%, Te 17%"}, {"frequency_cm-1": 35, "symmetry": "B2", "area_percent_of_strongest": null, "kinetic_energy_and_motion": "Te 50%, Pb 49%"}, {"frequency_cm-1": 35, "symmetry": "A2", "area_percent_of_strongest": null, "kinetic_energy_and_motion": "Te 45%, Pb 37%, Sn 18%"}, {"frequency_cm-1": 42, "symmetry": "A1", "area_percent_of_strongest": null, "kinetic_energy_and_motion": "Pb 60%, Te 35%"}, {"frequency_cm-1": 45, "symmetry": "B2", "area_percent_of_strongest": null, "kinetic_energy_and_motion": "Pb 39%, Te 38%, Sn 23%"}, {"frequency_cm-1": 50, "symmetry": "A2", "area_percent_of_strongest": null, "kinetic_energy_and_motion": "Pb 51%, Te 33%, Sn 15%"}, {"frequency_cm-1": 52, "symmetry": "B2", "area_percent_of_strongest": 15, "kinetic_energy_and_motion": "Pb 42%, Te 31%, Sn 27%"}, {"frequency_cm-1": 54, "symmetry": "B1", "area_percent_of_strongest": 5, "kinetic_energy_and_motion": "Pb 59%, Te 29%"}, {"frequency_cm-1": 54, "symmetry": "A1", "area_percent_of_strongest": 43, "kinetic_energy_and_motion": "Te 42%, Sn 34%, Pb 24%"}, {"frequency_cm-1": 60, "symmetry": "A1", "area_percent_of_strongest": 92, "kinetic_energy_and_motion": "Sn 51%, Te 44%"}, {"frequency_cm-1": 64, "symmetry": "A1", "area_percent_of_strongest": 33, "kinetic_energy_and_motion": "Pb 55%, Te 44%; stretches Pb–Te"}, {"frequency_cm-1": 66, "symmetry": "B2", "area_percent_of_strongest": "<1", "kinetic_energy_and_motion": "Te 71%, Pb 21%; stretches Pb–Te"}, {"frequency_cm-1": 69, "symmetry": "A2", "area_percent_of_strongest": "<1", "kinetic_energy_and_motion": "Te 79%, Pb 20%; stretches Pb–Te"}, {"frequency_cm-1": 73, "symmetry": "B2", "area_percent_of_strongest": 2, "kinetic_energy_and_motion": "Te 41%, Sn 35%, Pb 25%; stretches Sn–Te"}, {"frequency_cm-1": 74, "symmetry": "B1", "area_percent_of_strongest": 33, "kinetic_energy_and_motion": "Te 73%, Pb 27%; stretches Pb–Te"}, {"frequency_cm-1": 75, "symmetry": "A1", "area_percent_of_strongest": 100, "kinetic_energy_and_motion": "Te 49%, Sn 35%, Pb 16%; stretches Sn–Te"}, {"frequency_cm-1": 76, "symmetry": "A2", "area_percent_of_strongest": "<1", "kinetic_energy_and_motion": "Te 58%, Pb 41%; stretches Pb–Te"}, {"frequency_cm-1": 77, "symmetry": "B2", "area_percent_of_strongest": 16, "kinetic_energy_and_motion": "Te 34%, Pb 33%, Sn 32%; stretches Sn–Te and Pb–Te"}, {"frequency_cm-1": 79, "symmetry": "B1", "area_percent_of_strongest": 17, "kinetic_energy_and_motion": "Te 71%, Pb 28%; stretches Pb–Te"}, {"frequency_cm-1": 85, "symmetry": "A1", "area_percent_of_strongest": "<1", "kinetic_energy_and_motion": "Te 89%; stretches Pb–Te"}, {"frequency_cm-1": 87, "symmetry": "B2", "area_percent_of_strongest": 4, "kinetic_energy_and_motion": "Te 89%; stretches Pb–Te"}, {"frequency_cm-1": 99, "symmetry": "B2", "area_percent_of_strongest": 4, "kinetic_energy_and_motion": "Te 67%, Pb 33%; stretches Pb–Te"}, {"frequency_cm-1": 99, "symmetry": "A1", "area_percent_of_strongest": 25, "kinetic_energy_and_motion": "Te 66%, Pb 34%; stretches Pb–Te"}, {"frequency_cm-1": 100, "symmetry": "B1", "area_percent_of_strongest": 5, "kinetic_energy_and_motion": "Te 51%, Pb 49%; stretches Pb–Te"}, {"frequency_cm-1": 102, "symmetry": "A2", "area_percent_of_strongest": 6, "kinetic_energy_and_motion": "Te 52%, Pb 47%; stretches Pb–Te"}, {"frequency_cm-1": 110, "symmetry": "A1", "area_percent_of_strongest": 50, "kinetic_energy_and_motion": "Te 56%, Pb 44%; stretches Pb–Te"}, {"frequency_cm-1": 112, "symmetry": "B2", "area_percent_of_strongest": 4, "kinetic_energy_and_motion": "Te 57%, Pb 43%; stretches Pb–Te"}, {"frequency_cm-1": 114, "symmetry": "A1", "area_percent_of_strongest": 30, "kinetic_energy_and_motion": "Te 76%, Pb 19%; stretches Pb–Te"}, {"frequency_cm-1": 115, "symmetry": "A2", "area_percent_of_strongest": 1, "kinetic_energy_and_motion": "Te 58%, Pb 24%, Sn 18%; stretches Pb–Te"}, {"frequency_cm-1": 115, "symmetry": "B2", "area_percent_of_strongest": 1, "kinetic_energy_and_motion": "Te 78%, Pb 21%; stretches Pb–Te"}, {"frequency_cm-1": 117, "symmetry": "B1", "area_percent_of_strongest": 2, "kinetic_energy_and_motion": "Te 61%, Pb 26%; stretches Pb–Te"}, {"frequency_cm-1": 124, "symmetry": "B1", "area_percent_of_strongest": 2, "kinetic_energy_and_motion": "Te 52%, Sn 43%; stretches Sn–Te"}, {"frequency_cm-1": 130, "symmetry": "A2", "area_percent_of_strongest": "<1", "kinetic_energy_and_motion": "Te 57%, Sn 33%; stretches Sn–Te and Pb–Te"}, {"frequency_cm-1": 137, "symmetry": "B2", "area_percent_of_strongest": 1, "kinetic_energy_and_motion": "Sn 49%, Te 49%; stretches Sn–Te"}, {"frequency_cm-1": 137, "symmetry": "A1", "area_percent_of_strongest": 9, "kinetic_energy_and_motion": "Te 52%, Sn 43%; stretches Sn–Te"}], "optical_modes_by_where_symmetry_allows_them": {"Raman": "10A2", "Raman and infrared": "13A1 + 9B1 + 13B2"}, "mean_electronic_permittivity": 14.47}, "measured": ["Measured on Sn0.25Pb0.75Te (alloy, Fm-3m): electronic permittivity 38 (film, 300 K, infrared reflectivity)."], "ground_state": {"method": "r²SCAN+rVV10", "program": "dft", "energy_above_hull_meV_per_atom": 155, "magnetic_order": "none"}, "notes_on_the_results": {"notes": ["Its lines under 50 cm⁻¹ aren't counted among the strongest, in the shares or in the efficiencies. They lie close to the laser's own line, and their areas go nearly as the inverse square of an unsure frequency. As calculated, and in percent of the strongest line above 50 cm⁻¹, those areas are under 1 at 13, under 1 at 18, under 1 at 18, 30 at 27, under 1 at 30, 9 at 31, 9 at 32, under 1 at 32, 2 at 32, under 1 at 35, under 1 at 35, 55 at 42, 2 at 45 and under 1 at 50 cm⁻¹.", "The line at 60 cm⁻¹ is 92% as strong as the strongest, so a small error could make them change places.", "A spectrum might not resolve the strongest and the lines at 73.0, 74.1 and 75.8 cm⁻¹. As one line, they would have an efficiency of 106746 × 10⁻⁹ per cm and steradian, but only vibrations that symmetry makes equal count as one line here.", "In the vibration at 75 cm⁻¹, with the largest move of an atom taken as 0.1 Å, the first-order changes of length include −0.18 to +0.18 Å for Sn–Te (2.96 to 3.51 Å long, and changing most at 3.51) and −0.08 to +0.08 Å for Pb–Te (3.01 to 3.37 Å long, and changing most at 3.30).", "For the three strongest lines above 50 cm⁻¹, the sites with at least 15% of the kinetic energy are: Sn (35%) and Te2 (31%) in the A1 line at 75 cm⁻¹; Sn (51%) and Te3 (35%) in the A1 line at 60 cm⁻¹; Te1 (42%) and Pb2 (40%) in the A1 line at 110 cm⁻¹. An element's sites are numbered in the structure's order.", "With a least direct gap of only 0.98 eV in r²SCAN+rVV10, the Raman strengths are rough, and in our test a gap of 1.2 eV gave ZnO the wrong strongest line. They grow fast as a gap narrows, so any error in the gap shows in them, and a laser of 2.33 eV that is near the real gap, or above it, gives other strengths, by resonance.", "The lowest frequency is too near zero to tell whether the crystal would distort, since for such a vibration a real one under 20 cm⁻¹ can't be told from an imaginary one.", "Polar modes are given at their transverse frequencies, with only the Raman area that is scattered within about 15 cm⁻¹ of those. Their longitudinal and oblique waves scatter at other frequencies, up to 144 cm⁻¹, and are left out of the lines, the total and the shares.", "The remaining notes are on the crystal's structure and ground state.", "Another structure of this formula, one from the Materials Project in space group P4/mmm, lies 151 meV per atom below the crystal."]}, "run_times": {"this_property": ["r²SCAN+rVV10 finite-difference Γ-point phonons with their ground state, 2 runs (16 atoms): 4.1 min (54 k-points) and 24 min (144 k-points) on 16 vCPUs.", "r²SCAN DFPT permittivity and Born charges with their ground state (16 atoms, 54 k-points, 250-point k-mesh for the density and further k-points of its own for the field's response): 11 min on 16 vCPUs (AMD EPYC).", "r²SCAN DFPT Raman tensors and χ⁽²⁾ with their ground state (16 atoms, 36 k-points, 1,120-point k-mesh for the density and further k-points of its own for the field's response): 74 min on 32 vCPUs (Intel Xeon).", "Together these used 50 vCPU-hours."]}}